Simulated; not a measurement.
{"fragment": "CH3Cl", "formula": "CH3Cl", "face": "Mo(111)", "about": "Part of a network of reactions for the thermal atomic layer deposition of Mo on itself. The slab was cut from the crystal at rev-vdW-DF2's lattice (a = 3.149 Å), and is 9.7 Å thick, with its lowest 50% of atoms held. In rev-vdW-DF2 its surface energy is 8% above that of the lowest face that was tried, (110). In rev-vdW-DF2's tests of this slab with Cl, CO and an adatom, a finer k-mesh than the energies' moved an energy of adsorption by up to 0.03 eV (1.5%), a wider cell (where the site was the same) by 0.010 eV (0.6%), and more held layers by 0.06 eV (3.7%), where the percentages are of those energies' mean size.", "method": "Plane-wave PAW DFT. rev-vdW-DF2 made the structures and vibrations, from starts that learned potentials proposed, and r²SCAN+rVV10, optB88-vdW and RPBE are single points on those structures. optB88-vdW is close kin to rev-vdW-DF2, so their agreement shows little, and RPBE has no dispersion, so it binds large fragments too weakly. A star marks what is adsorbed. Each fragment is alone in its cell on a clean face, where a film that grows is crowded and rough. Energies are electronic, with no zero-point energy unless they say so. The slab is Mo84, with its lowest 42 atoms held, in a cell of 1.20 nm² by 27.5 Å, with a dipole correction. Its k-mesh is 2×2 shifted for structures and 3×3 shifted for energies, which are extrapolated from a Gaussian smearing of 0.2 eV. Each energy had a search for lower electronic states. rev-vdW-DF2's also tested for a magnet, and the other methods have spin only where it found one. Free molecules and solids were relaxed in rev-vdW-DF2 too, in cells and meshes of their own, and each method has one cutoff for them and the slab. Atoms count as bonded within 1.22 times the sum of their covalent radii plus 0.1 Å, and hollows of different stacking aren't told apart. Wavenumbers are with the slab held still, so by the reduced mass the stretch of a bond to one of its atoms is too low, by up to about half where that atom is much the lighter.", "search": "The learned potential PET-MAD relaxed 40 starts, which were made by docking it at random sites. It then tried 16 changes to the lowest. Another learned potential relaxed 96 more starts. DFT relaxed 5 of the proposed structures.", "known_errors": ["Against 9 binding energies of H, O and small molecules on Ru, Rh and Ir, derived from measurements, the mean absolute error was 0.33 eV (29% of the mean size) in rev-vdW-DF2, 0.49 (43%) in r²SCAN+rVV10, 0.33 (29%) in optB88-vdW and 0.29 (25%) in RPBE. In rev-vdW-DF2, all of them were too strong. RPBE's error is mostly that of NH₃ and two alkanes, which it binds too weakly or not at all. In rev-vdW-DF2, 7 differences between them of over 0.2 eV (0.61 on average) were 25% off, and 100% had the right sign. So rev-vdW-DF2 missed our pass mark (0.2 eV and 25%, with differences under 50% off and 85% right in sign). Trends between faces are barely tested. No measured case had a halogen, a precursor or a large ligand, or was on Mo or a compound.", "A random 75 early fragments were searched again, about three times as hard and from another seed. In rev-vdW-DF2 that found a state over 0.1 eV lower (3% of a mean formation energy) in 6 of them, by at most 0.8 eV. The larger ones among them had had about 50 to 65 starts on PET-MAD, where later ones have 112."], "first_starts_that_became_something_else_on_PET-MAD": {"CH3* + Cl*": 3}, "adsorption_energy_eV": {"reaction": "CH3Cl(g) → CH3Cl*", "rev-vdW-DF2": -0.6, "r²SCAN+rVV10": -0.7, "optB88-vdW": -0.64, "RPBE": -0.11, "range": "0.59 eV, 115% of their mean size (0.10 eV without RPBE)", "signs": "agree"}, "formation_energy_eV": {"reaction": "CH4(g) + HCl(g) → CH3Cl* + H2(g)", "rev-vdW-DF2": 0.25, "r²SCAN+rVV10": 0.24, "optB88-vdW": 0.18, "RPBE": 0.83, "range": "0.65 eV, 173% of their mean size (0.07 eV without RPBE)", "signs": "agree"}, "desorption": {"about": "Whole, by detailed balance with an ideal gas, assuming that every collision sticks with no barrier, on 15 sites a nm². It may react sooner. The adsorbate's atoms vibrate harmonically on a rigid slab, with imaginary modes and those under 50 cm⁻¹ raised to that, which understates the entropy of what is loosely bound.", "°C": [200, 300, 400], "rev-vdW-DF2_zero_point_change_on_adsorbing_eV": 0.02, "free_energy_of_adsorption_at_10_Pa_eV": {"rev-vdW-DF2": [0.45, 0.66, 0.86], "r²SCAN+rVV10": [0.35, 0.56, 0.76], "optB88-vdW": [0.41, 0.62, 0.82]}, "log10_rate_constant_per_s": {"rev-vdW-DF2": [8.9, 9.8, 10.4], "r²SCAN+rVV10": [7.8, 8.9, 9.7], "optB88-vdW": [8.4, 9.4, 10.1], "range": [1.1, 0.9, 0.7]}, "unbound_at_this_structure_or_too_weakly_bound_for_a_rate_in": ["RPBE"]}, "in_rev-vdW-DF2": {"bonded": "Cl to 1 Mo", "bonds_to_the_slab_Å": {"Cl5–Mo(s)": [2.61]}, "own_bonds_Å": {"C1–H2": 1.09, "C1–H3": 1.09, "C1–H4": 1.09, "C1–Cl5": 1.82}, "bader_charge_e": -0.03, "bader_charges_e": {"C1": 0.1, "H2": 0.06, "H3": 0.06, "H4": 0.06, "Cl5": -0.31}, "work_function_eV": {"clean": 4.27, "with_it": 3.75}, "d_band_centre_of_the_bonded_atoms_when_clean_eV": -0.09, "largest_move_of_a_slab_atom_Å": 0.05, "wavenumbers_cm-1": "27 34 45 79 115 153 619 983 987 1305 1401 1409 2965 3072 3088", "structure_Å": "C1 0.00 0.00 3.24; H2 -0.77 -0.70 2.90; H3 0.06 0.06 4.33; H4 0.97 -0.23 2.78; Cl5 -0.50 1.65 2.65; Mo(s) -0.33 1.55 0.05"}, "run_times": ["a search for a fragment's poses with the learned potential PET-MAD (89 atoms): 152 s on 16 vCPUs (Intel Xeon).", "relaxations with a learned potential, and not DFT (89 atoms): 15 s on one shared H100.", "rev-vdW-DF2 relaxation of a slab, 6 runs (84 to 89 atoms): 71 to 638 s each on 16 vCPUs (AMD EPYC, Intel Xeon).", "rev-vdW-DF2 single point on a slab, with a search for lower electronic states, 2 runs (84 atoms): 73 to 595 s each on 16 vCPUs (AMD EPYC, Intel Xeon).", "r²SCAN+rVV10 single point on a slab, with a search for lower electronic states, 2 runs (84 to 89 atoms): 220 to 318 s each on 16 vCPUs (AMD EPYC).", "optB88-vdW single point on a slab, with a search for lower electronic states, 2 runs (84 to 89 atoms): 70 to 116 s each on 16 vCPUs (AMD EPYC).", "RPBE single point on a slab, with a search for lower electronic states, 2 runs (84 to 89 atoms): 80 to 94 s each on 16 vCPUs (AMD EPYC).", "a run of the DFT code that needed more memory (89 atoms): 1,363 s on 16 vCPUs (Intel Xeon).", "rev-vdW-DF2 single point on a slab, with a search for lower electronic states (89 atoms): 305 s on 32 vCPUs (AMD EPYC).", "rev-vdW-DF2 force constants of an adsorbate by finite differences in the DFT code (89 atoms): 2,939 s on 16 vCPUs (Intel Xeon)."]}